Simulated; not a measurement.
{"formula": "MnPt5Zn4", "space_group": "P4/mmm", "property": "magnetic moments under pressure", "method": {"name": "r²SCAN, from cells of slightly less and more volume with the shape and atoms relaxed, at 0 K", "program": "dft", "known_error": "In our tests of r²SCAN on three strongly magnetic metals, the net moment's fall with pressure was within 12% of the measured one in two of them, but three times too small in YFe₂, and in 29 crystals whose d ln m/d ln V was 1 or more, another meta-GGA found no magnetic order in half, and typically differed by a factor of two in the rest."}, "notes": ["The values leave out spin–orbit coupling.", "The remaining notes are on the crystal's structure and ground state.", "r²SCAN can give a metal moments that are too large, or that the real one lacks, and can choose the wrong order."], "structure": {"cell": {"a": 2.852, "c": 17.546}, "sites": [["Mn", "1a", 0, 0, 0], ["Pt", "1d", 0.5, 0.5, 0.5], ["Pt", "2h", 0.5, 0.5, 0.1037], ["Pt", "2h", 0.5, 0.5, 0.3016], ["Zn", "2g", 0, 0, 0.2029], ["Zn", "2g", 0, 0, 0.4008]], "relaxed_in": "r²SCAN", "starting_structure": "a calculated one from the Alexandria database"}, "values": {"log_moment_slope_with_log_volume": 0.41, "hydrostatic_bulk_modulus_GPa": 193}, "ground_state": {"method": "r²SCAN", "program": "dft", "energy_above_hull_meV_per_atom": 1, "magnetic_order": "antiferromagnetic"}, "notes_on_the_results": {"notes": ["With 2% less and more volume (steps of 0.02 in ln V), and the shape and atoms relaxed, in the same magnetic order, the pressure changes by +4.05 and −3.65 GPa, which is a bulk modulus of 193 GPa. Each 1% of volume changes a by 0.32% and c by 0.37%.", "The integral of the spin density's size, which is 0.44 μB per atom, changes by −0.85% when squeezed and by +0.81% when stretched, so d ln m/d ln V is 0.41."]}, "run_times": {"this_property": ["r²SCAN relaxation in a fixed cell, 7 runs (20 atoms, 288 k-points, spin-polarised): from 26 s (1 step) to 42 s (3 steps) on 16 vCPUs (AMD EPYC), summing to 4.0 min."]}}